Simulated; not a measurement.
{"formula": "Ca2HfO4", "space_group": "Pbca", "property": "Bader charges", "method": {"name": "r²SCAN, with Bader's analysis of the density", "program": "our DFT code", "known_error": "In our tests on over 100 crystals, our DFT code's and VASP's mean charges of an element differed by 0.01 e in the median, and by about 0.3 e at most, in perchlorates, where our DFT code's match a calculation with all the electrons."}, "notes": ["A Bader charge is not an oxidation state: in a salt it's usually smaller, and in an alloy it also counts how the atoms share the space.", "Our own script averages the atoms' charges, and gives any maximum of the density on a bond between two like atoms of a non-metal or metalloid to those atoms.", "The values leave out spin–orbit coupling.", "The remaining notes are on the crystal's structure and ground state.", "The gap in r²SCAN is typically 20 to 30% too narrow, by our tests."], "caution": "The crystal's structure or ground state is in some doubt; see the notes after the results.", "structure": {"cell": {"a": 5.639, "b": 5.766, "c": 11.841}, "sites": [["Ca", "8c", 0.0107, 0.0551, 0.3452], ["Hf", "4a", 0, 0, 0], ["O", "8c", 0.0955, 0.0416, 0.8321], ["O", "8c", 0.1971, 0.1989, 0.5337]], "relaxed_in": "r²SCAN", "starting_structure": "a calculated one from the Alexandria database"}, "values": {"mean_charges_e": {"Ca": 1.57, "Hf": 2.66, "O": -1.45}, "mean_basin_volumes_Å3": {"Ca": 12.3, "Hf": 9.8, "O": 15.4}}, "ground_state": {"method": "r²SCAN", "program": "our DFT code", "energy_above_hull_meV_per_atom": 37, "magnetic_order": "none"}, "notes_on_the_results": {"notes": ["The remaining notes are on the crystal's structure and ground state.", "Another structure of this formula, one from the Materials Project in space group Pbam, lies 34 meV per atom below the crystal."]}, "run_times": {"this_property": ["Our DFT code, r²SCAN single point with Bader charges (28 atoms, 100 k-points): 14 s on 16 vCPUs (AMD EPYC)."]}}